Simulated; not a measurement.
{"formula": "InNpBr4", "space_group": "C2/c", "property": "magnetic ground state among collinear orders", "method": {"name": "r²SCAN+U (U = 1 eV on Np)", "program": "dft", "known_error": "Our tests don't give its error for the magnetic order of a compound of Np or Pu, and it can choose the wrong order, or give one to a crystal that really has none."}, "notes": ["The moments are spins alone, and a site's is that within a sphere whose radius is about 0.4 of its atom's shortest bond.", "The values with spin–orbit coupling rest on a further run, with no atom moved and the spins started along c. All the others leave it out. A small change in an actinide's spin doesn't show that the coupling matters little.", "The moments on neptunium are the spins alone, without the orbital moment, which opposes the spin and is usually as large or larger. The real moments on neptunium, and their order, may be quite different, or they may vanish."], "caution": "Some of these results are doubtful; see the notes after them.", "structure": {"cell": {"a": 10.001, "b": 15.486, "c": 7.352, "beta": 126.91}, "sites": [["In", "4e", 0, 0.1514, 0.25], ["Np", "4e", 0, 0.5855, 0.25], ["Br", "8f", 0.1594, 0.2845, 0.6672], ["Br", "8f", 0.223, 0.4634, 0.2305]], "relaxed_in": "r²SCAN+U (U = 1 eV on Np)", "starting_structure": "a calculated one from the Alexandria database"}, "values": {"magnetic_order": "antiferromagnetic", "kind_of_order_is_decided_in_this_method": false, "net_moment_μB_per_formula_unit": 0.0, "site_moments_μB": {"Np": [3.75, -3.75]}, "with_spin_orbit": {"sizes_of_spin_moments_μB": {"Np": 3.63}}, "without_it_on_the_same_k_points": {"sizes_of_spin_moments_μB": {"Np": 3.75}}, "list_of_orders": [{"order": "spins opposed in all of the Np–Np pairs at 4.53 Å and none at 6.51 Å", "energy_meV_per_magnetic_atom": -0.2}, {"order": "spins opposed in all of the Np–Np pairs at 4.53 Å and half at 6.51 Å", "energy_meV_per_magnetic_atom": -0.1}, {"order": "the ground state's order (spins opposed in all of the Np–Np pairs at 4.53 Å and all at 6.51 Å)", "energy_meV_per_magnetic_atom": -0.1}, {"order": "spins opposed in half of the Np–Np pairs at 4.53 Å and all at 6.51 Å", "energy_meV_per_magnetic_atom": -0.1}, {"order": "parallel spins", "energy_meV_per_magnetic_atom": 0}]}, "ground_state": {"method": "r²SCAN+U", "program": "dft", "energy_above_hull_meV_per_atom": 47}, "notes_on_the_results": {"notes": ["By their coarse meshes of k-points, the list's energies can be several meV off.", "The lowest orders that were compared lie within 1 meV per magnetic atom of each other, so in this method the crystal would order only below about 10 K, if at all, unless other pairs of spins couple more strongly.", "The magnetic order is undecided, since the lowest states are too close to rank with confidence. One of them has a net moment of 4.0 μB per formula unit, and the values are for another. Spins are opposed in all of the Np–Np pairs at 4.53 Å and in all at 6.51 Å. The spins form alternating (001) layers, 2.9 Å apart.", "This is the lowest state found from nine collinear starts. The list's distances and energies, per Np, are from rougher runs with fewer k-points, on the structure relaxed from parallel spins. With the full k-points, and relaxed only where that promised a gain, this state lies 0.1 meV per Np below parallel spins. Relaxing this order promised next to no gain, so its structure is the one to which the parallel start relaxed. The gap depends on the order: in r²SCAN+U and on the same k-points, another state, with a net moment of 4.0 μB per formula unit, has a gap that is 0.11 eV narrower. The list leaves out further states, from 0.0 up.", "The electrons with a U may settle in several states, and this is the lowest that a search found in this cell."]}}